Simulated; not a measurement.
{"formula": "K3Mo2Br9", "space_group": "P6_3/m", "property": "band gap and magnetic moments under pressure", "method": {"name": "r²SCAN+U+rVV10 (U = 2.7 eV on Mo), from cells of slightly less and more volume with the shape and atoms relaxed, at 0 K", "program": "dft", "known_error": "In our tests of r²SCAN on nine mostly stiff crystals without moments, the gap's dE/d ln V was on average 1.0 eV from the measured one and its dE/dP 7 meV per GPa, though a soft crystal's error per GPa can be many times that, and those tests say nothing of a magnet's slopes."}, "notes": ["The remaining notes are on the crystal's structure and ground state.", "r²SCAN+U+rVV10 can choose the wrong magnetic order, or give one to a crystal that really has none."], "caution": "Some of these results are doubtful; see the notes after them.", "values": {"gap_slope_with_pressure_meV_per_GPa": -93.8, "gap_slope_with_log_volume_eV": 1.38, "least_direct_gap_slope_with_log_volume_eV": 1.38, "log_moment_slope_with_log_volume": 0.12, "hydrostatic_bulk_modulus_GPa": 14.8}, "structure": {"cell": {"a": 7.373, "c": 18.609}, "sites": [["K", "2a", 0, 0, 0.25], ["K", "4f", "1/3", "2/3", 0.0567], ["Mo", "4f", "1/3", "2/3", 0.6623], ["Br", "6h", -0.0044, 0.4497, 0.25], ["Br", "12i", 0.1146, 0.3366, 0.5868]], "relaxed_in": "r²SCAN+U+rVV10 (U = 2.7 eV on Mo)", "starting_structure": "a measured one from the Crystallography Open Database"}, "ground_state": {"method": "r²SCAN+U+rVV10", "program": "dft", "energy_above_hull_meV_per_atom": 0, "band_gap_eV": 3.09, "magnetic_order": "antiferromagnetic"}, "notes_on_the_results": {"notes": ["With 2% less and more volume (steps of 0.02 in ln V), and the shape and atoms relaxed, in the same magnetic order, the pressure changes by +0.32 and −0.27 GPa, which is a bulk modulus of 14.8 GPa. Each 1% of volume changes a by 0.28% and c by 0.45%.", "The r²SCAN+U+rVV10 gap changes by −27 meV when squeezed and by +28 meV when stretched, so dE/d ln V is 1.38 eV and dE/dP is −93.8 meV per GPa.", "The gap stays direct, so the least direct gap has nearly the same slope.", "The integral of the spin density's size, which is 0.47 μB per atom, changes by −0.25% when squeezed and by +0.22% when stretched, so d ln m/d ln V is 0.12.", "In this method a strain lowers the structure's energy, so it is mechanically unstable, and these results are for it with its symmetry kept.", "The remaining notes are on the crystal's structure and ground state.", "A U works against bonds between atoms of Mo or W, and favours moments in their place. In this crystal, atoms of Mo or W have moments, and their polyhedra share edges or faces. Not all such neighbours really bond. But if these do, their moments, their couplings and the gap may be false, and a form with shorter bonds may be more stable.", "The gap in r²SCAN+U+rVV10 may be too narrow, but a U on Mo or W can also open a gap in a crystal that is really a metal."]}, "run_times": {"this_property": ["r²SCAN+U+rVV10 relaxation in a fixed cell, 9 runs (56 atoms, 24 k-points, spin-polarised): from 78 s (1 step) to 2.8 min (4 steps) on 16 vCPUs (AMD EPYC), summing to 18 min.", "r²SCAN+U+rVV10 single point with band energies, 3 runs (56 atoms, 24 k-points, bands at 26 k-points, spin-polarised): 1.7 to 2.4 min each on 16 vCPUs (AMD EPYC), summing to 6.0 min.", "Together these used 6.3 vCPU-hours."]}}